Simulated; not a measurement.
{"title": "Selective deposition: a molecule's loss from a full layer of AcOH [acetic acid] on bare C54-TiSi₂(001), by H₂ [hydrogen]", "notation": "A star marks what is bound to the surface. Where an atom or a bond is called the face's, it may be the layer's.", "scope": "Only a few sorts of loss were searched, and “the by-product” is whatever leaves the layer. The co-reactant has to react within the layer. Any that splits elsewhere on the metal and diffuses in is left out. No other isomer of what leaves was searched.", "series": [{"series": "Selective deposition: a molecule's loss from a layer of AcOH [acetic acid] on each surface, by H₂ [hydrogen]", "what_changes": "the surface"}, {"series": "Selective deposition: a molecule's loss from a layer of each inhibitor on bare C54-TiSi₂(001), by H₂ [hydrogen]", "what_changes": "the inhibitor"}, {"series": "Selective deposition: a molecule's loss from a layer of AcOH [acetic acid] on bare C54-TiSi₂(001), by each co-reactant", "what_changes": "the co-reactant"}], "method": {"slab": "The slab was cut from the bulk crystal, with 4 atomic layers. The lowest 2 are held at the bulk's places. It carries a layer of C₂H₃O₂ and H from AcOH, held by O–Ti, O–Si and C–Si bonds (AcOH → C₂H₃O₂* + H*), with 5 in the cell, or 3.2 per nm². Learned potentials proposed that packing, and it's full by our own criterion. For each sort of loss up to three molecules were tried, from the half that the potential finds better held (or the nearest pairs, for a disulfide), and the easiest is given. A weaker one may go sooner, and the last ones later. For this record DFT relaxed all but the 48 held atoms of the slab's 136 (Ti₃₂Si₆₄C₁₀H₂₀O₁₀), in a periodic cell of 12.55 by 12.62 Å at 98° (1.57 nm²) that is 27.5 Å high.", "dft": "Plane-wave PAW DFT, with a cutoff of 540 eV (around which the plane waves fade out), a 2×2 mesh of k-points shifted from Γ by 0.5 and 0.5 of a step, Gaussian smearing of 0.2 eV and a dipole correction. Each gas is one molecule in a box, at the same cutoff. Structures were converged on r²SCAN+rVV10's own forces, to 0.03 eV/Å unless a doubt says otherwise, by our optimiser, in which a learned potential only chooses the next point. Each energy is then a single point with a search for lower electronic states, magnetic ones included. The values in optB88-vdW, rev-vdW-DF2 and RPBE are such single points on r²SCAN+rVV10's structures, and not those methods' own minima or saddles. RPBE has no dispersion term, so can put a state that dispersion binds, as it does a large adsorbed molecule, far too high.", "search_for_poses": "The bound state is the lowest unreacted one that the searches for reactions met, so only places near the reacting sites were tried.", "search_for_reactions": "The sorts of reaction were chosen by rule, from the molecule's groups and the face's sites. Each was searched with the potential PET-MAD (PET-MAD-S 1.6, learned from r²SCAN without spin), with D3(BJ) added, from many docked starts at a few sites of each kind, by climbing from half-made bonds and by driving them. DFT followed the likeliest paths of the likeliest sorts, going by their tops and by how firmly their products are held. A product is its own path's, and a lower one may lie at another site. A saddle has a negative curvature in DFT, and was followed down on both sides. No barrier was searched for between the gas, the bound state and a path's own start. A lower path, or another reaction altogether, may exist.", "warnings": "The optimiser's points go through the program's interface for dynamics, which can warn of a trajectory's energy whenever the search jumps to an unrelated structure. A real change of electronic state at a given structure shows against its single point, and is then listed as a doubt.", "states": "All of these are r²SCAN+rVV10's, unless a key names another method. An atom's number is its place in the cell, and a bonded neighbour is any atom within about 1.3 times the sum of the covalent radii, which at a saddle can be a mere contact. Energies count from the surface before the step, with any arriving gas far away. An imaginary wavenumber is from DFT's curvature along a direction that the optimiser's model gave, so its size is a lower limit. Where a molecule has no bound empty level, its LUMO is a state of its box. A d band's centre is taken from 10 eV below the Fermi level to 5 eV above. The dipole is the whole cell's, and is positive where its positive end is on top. Lists of vibrations hold the other atoms still, and so can give a smaller imaginary one. Positions are those of the molecule and the atoms that hold it, with the vacuum along +z."}, "known_errors": ["This method's transition states missed our check against measurements: r²SCAN+rVV10 put 18 of 19, mostly of small molecules on silicon and metals, lower against the gas than experiments do, and was off by 0.38 eV on average (76% of their mean size, or 3.7 decades in a rate at 250 °C), and rev-vdW-DF2 by 0.30 eV (59%). A second check judged r²SCAN+rVV10's mean errors by pass marks that we fixed beforehand. Its measurements are mostly of small molecules, and its desorptions mostly of weakly bound ones, near 200 K. The 55 free-energy barriers to desorption from metals were 22% off, mostly too high, which passes, but is no better than guessing one value for all (rev-vdW-DF2 was 30% off, mostly too low, and misses). Without Au and Ag r²SCAN+rVV10's error is 32%, which would miss. The 31 on bare oxides and graphite were 18% off, which passes (rev-vdW-DF2 was 29% off, and misses). The 20 prefactors of desorption were 1.5 decades off, mostly too high, which only just passes, but is no better than guessing one value for all. The 16 free-energy barriers to a first reaction on metals were 26% off, mostly too low, which misses (rev-vdW-DF2 was 26% off, mostly too low, and misses). The 14 free-energy barriers to a layer's decomposition on metals were 51% off, mostly too high, which misses, and is no better than guessing one value for all (rev-vdW-DF2 was 50% off, and misses). The worst was four times too high, in a perfect layer that left its fragments no free site, and 3 more layers gave no value. The 10 chances that a precursor reacts at a collision were 4.2 decades off, too high in 8, which misses, and is no better than guessing one value for all (rev-vdW-DF2 was 4.0 decades off, too high in 8, and misses). About half of those references are our estimates from the dose that saturates a face, whereas the calculation is for its best site. The 12 chances that H₂ or CH₄ reacts at a collision with a metal were 1.6 decades off, too high in 12, which passes (rev-vdW-DF2 was 1.0 decades off, too high in 10, and passes). The 43 full layers' densities were 27% off, which misses. On metals the outcome was right for 42 of 43 molecules that react on heating, and 18 of 27 that leave whole, which misses. Another 5 of its slowest cases hadn't ended. No rate was checked for a precursor of Mo, Ru or Hf, on a native oxide, or for any precursor on a layer.", "Outside the rates, energies are electronic ones, extrapolated to no smearing, with no zero-point, thermal or entropy terms and no spin–orbit coupling. They hold for this slab and coverage, and the slab's size wasn't varied for this case.", "The layer is one small, perfect patch, and its neighbours' rearranging adds noise to every energy. A molecule beside a gap, a step or an earlier loss may go much sooner. One that has made further bonds to the face or to its neighbours, which this layer leaves out, may go much later.", "These are calculated steps on ideal slabs, and no forecast of whether or where a film grows, even where the methods agree. A rule that we built on such steps called 22 of 50 published cases of selective deposition rightly (44%), where always saying “no selectivity” gets 25.", "The TiSi₂(001) slab isn't in its lowest form. The values here count from the slab as it was prepared, unless they say otherwise. We didn't test whether a state has taken a lower form."], "doubts": ["Some of these results are doubtful; see the notes after them."], "binding": {"value": {"quantity": "adsorption energy, which is negative where it binds. With its sign turned it's the barrier to desorption, if none lies in the way of adsorption", "eV": {"r²SCAN+rVV10": -0.09, "optB88-vdW": -0.13, "rev-vdW-DF2": -0.1, "RPBE": 0.03}, "agreement": "The slab's 3 methods with dispersion agree on the sign, and span 0.04 eV, about a value near zero."}, "held_by": "no bond or hydrogen bond, going by distances", "shortest_distances_Å": {"its H to the face's O": 2.62}, "states": {"the surface alone": {"bonded_neighbours_Å": {"Ti78": "O131 1.90, H120 1.97, 8 Si at 2.57 to 2.91", "O131": "C130 1.38, Ti78 1.90"}, "bader_charges_e": {"Ti78": 1.48, "O131": -1.16}, "work_function_eV": 3.73, "d_band_centres_from_the_fermi_level_eV": {"Ti78": 0.65}, "dipole_e_Å": 0.13}, "the free molecule": {"bonded_neighbours_Å": {"H137": "H138 0.74", "H138": "H137 0.74"}, "bader_charges_e": {"H137": 0.0, "H138": 0.0}, "homo_lumo_gap_eV": {"r²SCAN+rVV10": 10.91}}, "the bound molecule": {"bonded_neighbours_Å": {"Ti78": "O131 1.90, H120 1.97, 8 Si at 2.57 to 2.90", "O131": "C130 1.39, Ti78 1.90", "H137": "H138 0.75", "H138": "H137 0.75"}, "bader_charges_e": {"Ti78": 1.48, "O131": -1.16, "H137": -0.03, "H138": 0.03, "sum over the atoms from the gas": -0.01}, "work_function_eV": 3.74, "dipole_e_Å": 0.13}}, "vibrations": {"method": "r²SCAN+rVV10, harmonic, with imaginary wavenumbers written as negative", "moving_atoms": "H2", "zero_point_energy_less_the_reactants_eV": 0.06, "wavenumbers_per_cm": [4348, 315, 281, 201, 117, 93]}, "positions_Å": "Ti78 6.84 13.35 12.53; C130 4.65 13.09 14.19; O131 6.03 13.16 14.24; H137 8.47 11.52 15.85; H138 7.84 11.84 15.60"}, "reactions": [{"sort": "the group's replacement by the co-reactant", "equation": "C₂H₃O₂* + H₂ → AcOH + H*", "reacting_bonds": {"where_the_path's_search_began": "at a TiH bonded to one O, eight Si and two Ti, for the first molecule that was tried", "bonds_to_form": ["H138–O107"], "bonds_to_break": ["H137–H138", "C106–Si90", "O107–Si81"], "pairs_that_the_search_drew_together": ["H137–Ti73"], "bonds_free_to_break_or_stay": ["O107–Ti73", "O108–Ti74"]}, "outcome": "Two saddles were found on the path.", "doubts": ["Some of these results are doubtful; see the notes after them."], "values": [{"quantity": "barrier, from the bound molecule to the highest saddle", "eV": {"r²SCAN+rVV10": 0.93, "optB88-vdW": 0.96, "rev-vdW-DF2": 0.89, "RPBE": 0.79}, "agreement": "The slab's 3 methods with dispersion span 0.07 eV, or 8% of r²SCAN+rVV10's value."}, {"quantity": "energy of the highest saddle, from the reactants apart", "eV": {"r²SCAN+rVV10": 0.83, "optB88-vdW": 0.83, "rev-vdW-DF2": 0.79, "RPBE": 0.82}, "agreement": "The slab's 3 methods with dispersion agree on the sign, and span 0.04 eV, or 5% of r²SCAN+rVV10's value. RPBE, without dispersion, has the same sign as r²SCAN+rVV10."}, {"quantity": "largest rise to a saddle on the path itself, between the two states that give it in r²SCAN+rVV10", "definition": "The energy of saddle 2 less that of intermediate 2. It's the path's largest rise from a minimum to a later saddle. It isn't that of the equation as written, since other bonds have changed too (in intermediate 2, Si86–H136 parted).", "eV": {"r²SCAN+rVV10": 0.98, "optB88-vdW": 0.89, "rev-vdW-DF2": 0.89, "RPBE": 0.68}, "agreement": "The slab's 3 methods with dispersion span 0.09 eV, or 9% of r²SCAN+rVV10's value."}, {"quantity": "reaction energy with all the products on the surface, from the reactants apart", "eV": {"r²SCAN+rVV10": 0.64, "optB88-vdW": 0.72, "rev-vdW-DF2": 0.66, "RPBE": 0.26}, "agreement": "The slab's 3 methods with dispersion agree on the sign, and span 0.08 eV, or 12% of r²SCAN+rVV10's value. RPBE, without dispersion, has the same sign as r²SCAN+rVV10."}, {"quantity": "reaction energy with the by-product in the gas, from the reactants apart", "eV": {"r²SCAN+rVV10": 1.59, "optB88-vdW": 1.64, "rev-vdW-DF2": 1.49, "RPBE": 0.15}, "agreement": "The slab's 3 methods with dispersion agree on the sign, and span 0.15 eV, or 9% of r²SCAN+rVV10's value. RPBE, without dispersion, has the same sign as r²SCAN+rVV10."}, {"quantity": "desorption energy of the by-product, which includes the surface's relaxation afterwards, with no barrier searched for", "eV": {"r²SCAN+rVV10": 0.96, "optB88-vdW": 0.92, "rev-vdW-DF2": 0.83, "RPBE": -0.11}, "agreement": "The slab's 3 methods with dispersion agree on the sign, and span 0.13 eV, or 14% of r²SCAN+rVV10's value. RPBE, without dispersion, has the opposite sign to r²SCAN+rVV10."}], "notes": ["Where two minima follow each other on the path, the saddle between them wasn't located. They can differ in conformation or in bonding."], "states": [{"state": "the path's start", "is": "a minimum", "energy_eV": 0.01, "lengths_Å": {"H138–O107": 2.43, "H137–H138": 0.78, "C106–Si90": 1.96, "O107–Si81": 1.73, "H137–Ti73": 2.07, "O107–Ti73": 2.19, "O108–Ti74": 1.92}, "bonded_neighbours_Å": {"Ti73": "H136 1.87, H137 2.07, H138 2.08, O107 2.19, Si93 2.55, Si57 2.58, Si66 2.60, Si89 2.62, Si83 2.69, Si86 2.74, Si90 2.90", "Ti74": "O108 1.92, O132 2.23, Si88 2.58, Si82 2.62, Si58 2.64, Si68 2.65, Si92 2.67, Si81 2.72, Si94 2.76", "Si81": "O107 1.73, Si58 2.42, Si94 2.45, Ti49 2.54, Ti77 2.60, Ti74 2.72", "Si90": "C106 1.96, Si86 2.43, Si66 2.51, Si88 2.88, Ti56 2.48, Ti80 2.53, Ti73 2.90", "C106": "O108 1.36, O107 1.51, C105 1.51, Si90 1.96", "O107": "C106 1.51, Si81 1.73, Ti73 2.19", "O108": "C106 1.36, Ti74 1.92", "H137": "H138 0.78, Ti73 2.07", "H138": "H137 0.78, Ti73 2.08"}, "bader_charges_e": {"Ti73": 1.39, "Ti74": 1.52, "Si81": 0.21, "Si90": 0.25, "C106": 0.38, "O107": -1.36, "O108": -1.19, "H137": -0.03, "H138": -0.01, "sum over the atoms from the gas": -0.04}, "work_function_eV": 3.67, "dipole_e_Å": 0.19, "other_bonds_since_the_reactants": "Ti73–H138 formed"}, {"state": "saddle 1", "is": "a saddle", "energy_eV": 0.83, "lengths_Å": {"H138–O107": 2.39, "H137–H138": 0.79, "C106–Si90": 2.54, "O107–Si81": 1.81, "H137–Ti73": 2.03, "O107–Ti73": 2.49, "O108–Ti74": 2.06}, "angles_deg": {"H137–H138–O107": 102, "Si81–O107–H138": 122, "Ti73–O107–H138": 49}, "imaginary_wavenumber_per_cm": 381, "bonded_neighbours_Å": {"Ti73": "H136 1.89, H137 2.03, H138 2.03, O107 2.49, Si93 2.56, Si57 2.62, Si89 2.63, Si66 2.64, Si86 2.71, Si83 2.77, Si90 2.80", "Ti74": "O108 2.06, O132 2.30, 8 Si at 2.55 to 2.96", "Si81": "O107 1.81, Si94 2.45, Si58 2.48, Ti49 2.56, Ti77 2.62, Ti74 2.64", "Si90": "Si66 2.41, Si86 2.59, Si88 2.77, Ti56 2.45, Ti80 2.62, Ti73 2.80, Ti74 2.96", "C106": "O108 1.27, O107 1.36, C105 1.49", "O107": "C106 1.36, Si81 1.81, Ti73 2.49", "O108": "C106 1.27, Ti74 2.06", "H137": "H138 0.79, Ti73 2.03", "H138": "H137 0.79, Ti73 2.03"}, "bader_charges_e": {"Ti73": 1.34, "Ti74": 1.44, "Si81": 0.07, "Si90": -0.56, "C106": 1.38, "O107": -1.4, "O108": -1.25, "H137": -0.05, "H138": -0.01}, "work_function_eV": 3.54, "dipole_e_Å": 0.3}, {"state": "intermediate 1", "is": "a minimum", "energy_eV": 0.11, "lengths_Å": {"H138–O107": 2.34, "H137–H138": 0.8, "C106–Si90": 3.26, "O107–Si81": 1.88, "H137–Ti73": 1.96, "O107–Ti73": 3.18, "O108–Ti74": 2.1}, "other_bonds_since_the_reactants": "Ti73–H138 and Si81–Si90 formed"}, {"state": "intermediate 2", "is": "a minimum", "energy_eV": -0.16, "lengths_Å": {"H138–O107": 2.69, "H137–H138": 0.81, "C106–Si90": 2.75, "O107–Si81": 3.37, "H137–Ti73": 1.96, "O107–Ti73": 3.32, "O108–Ti74": 2.08}, "bonded_neighbours_Å": {"Ti73": "H136 1.79, H138 1.95, H137 1.96, 8 Si at 2.54 to 2.85", "Ti74": "O108 2.08, O132 2.29, 8 Si at 2.55 to 2.90", "Si81": "Si58 2.39, Si94 2.61, Si90 2.63, Si93 2.92, Ti49 2.55, Ti74 2.65, Ti77 2.76, Ti73 2.85", "Si90": "O107 1.83, Si66 2.55, Si86 2.57, Si81 2.63, Ti56 2.61, Ti73 2.62, Ti74 2.90, Ti80 2.93", "C106": "O108 1.25, O107 1.28, C105 1.49", "O107": "C106 1.28, Si90 1.83", "O108": "C106 1.25, Ti74 2.08", "H137": "H138 0.81, Ti73 1.96", "H138": "H137 0.81, Ti73 1.95"}, "bader_charges_e": {"Ti73": 1.29, "Ti74": 1.45, "Si81": -0.61, "Si90": 0.15, "C106": 1.67, "O107": -1.39, "O108": -1.27, "H137": -0.06, "H138": -0.02}, "work_function_eV": 3.34, "dipole_e_Å": 0.48, "other_bonds_since_the_reactants": "Ti73–H138, Si81–Si90, Si89–H136 and Si90–O107 formed, and Si86–H136 parted"}, {"state": "saddle 2", "is": "a saddle", "energy_eV": 0.82, "lengths_Å": {"H138–O107": 1.26, "H137–H138": 0.97, "C106–Si90": 3.65, "O107–Si81": 3.67, "H137–Ti73": 1.85, "O107–Ti73": 3.75, "O108–Ti74": 2.03}, "angles_deg": {"H137–H138–O107": 160, "Si81–O107–H138": 46, "Ti73–O107–H138": 12}, "imaginary_wavenumber_per_cm": 861, "bonded_neighbours_Å": {"Ti73": "H137 1.85, H136 1.89, 8 Si at 2.55 to 2.88", "Ti74": "O108 2.03, O132 2.30, 8 Si at 2.54 to 2.83", "Si81": "Si58 2.38, Si94 2.59, Si90 2.74, Si93 2.92, Ti49 2.51, Ti74 2.59, Ti77 2.73, Ti73 2.88", "Si90": "Si66 2.39, Si86 2.61, Si81 2.74, Si88 2.90, Ti56 2.47, Ti73 2.60, Ti80 2.77, Ti74 2.83", "C106": "O108 1.26, O107 1.27, C105 1.51", "O107": "C106 1.27", "O108": "C106 1.26, Ti74 2.03", "H137": "H138 0.97, Ti73 1.85", "H138": "H137 0.97"}, "bader_charges_e": {"Ti73": 1.34, "Ti74": 1.48, "Si81": -0.57, "Si90": -0.54, "C106": 1.7, "O107": -1.2, "O108": -1.29, "H137": -0.45, "H138": 0.45}, "work_function_eV": 3.62, "dipole_e_Å": 0.23}, {"state": "the path's end", "is": "a minimum", "energy_eV": 0.64, "lengths_Å": {"H138–O107": 0.99, "H137–H138": 2.19, "C106–Si90": 3.72, "O107–Si81": 3.54, "H137–Ti73": 1.85, "O107–Ti73": 3.85, "O108–Ti74": 2.12}, "bonded_neighbours_Å": {"Ti73": "H137 1.85, H136 1.92, 8 Si at 2.47 to 2.91", "Ti74": "O108 2.12, O132 2.29, 8 Si at 2.53 to 2.87", "Si81": "Si58 2.38, Si94 2.59, Si90 2.77, Si93 2.91, Ti49 2.52, Ti74 2.59, Ti77 2.73, Ti73 2.91", "Si90": "Si66 2.40, Si86 2.58, Si81 2.77, Si88 2.88, Ti56 2.47, Ti73 2.64, Ti80 2.74, Ti74 2.87", "C106": "O108 1.23, O107 1.32, C105 1.49", "O107": "H138 0.99, C106 1.32", "O108": "C106 1.23, Ti74 2.12", "H137": "Si93 1.75, Ti73 1.85", "H138": "O107 0.99"}, "bader_charges_e": {"Ti73": 1.31, "Ti74": 1.43, "Si81": -0.64, "Si90": -0.6, "C106": 1.64, "O107": -1.19, "O108": -1.28, "H137": -0.61, "H138": 0.59}, "work_function_eV": 3.32, "dipole_e_Å": 0.49, "other_bonds_since_the_reactants": "Si81–Si90 and Si93–H137 formed"}, {"state": "the surface after the step", "is": "a minimum", "lengths_Å": {"H137–Ti73": 1.86}, "bonded_neighbours_Å": {"Ti73": "H137 1.86, H136 1.93, 8 Si at 2.48 to 2.91", "Ti74": "O132 2.18, 8 Si at 2.51 to 2.80", "Si81": "Si58 2.39, Si94 2.55, Si90 2.70, Si93 2.93, Ti49 2.53, Ti74 2.58, Ti77 2.75, Ti73 2.91", "Si90": "Si66 2.45, Si86 2.68, Si88 2.69, Si81 2.70, Ti56 2.50, Ti73 2.69, Ti80 2.77, Ti74 2.80", "H137": "Si93 1.70, Ti73 1.86"}, "bader_charges_e": {"Ti73": 1.32, "Ti74": 1.31, "Si81": -0.61, "Si90": -0.59, "H137": -0.64}, "work_function_eV": 3.74, "dipole_e_Å": 0.14, "other_bonds_since_the_reactants": "Si81–Si90 and Si93–H137 formed"}, {"state": "the leaving gas", "is": "a molecule of C₂H₄O₂", "lengths_Å": {"H138–O107": 0.97}, "bonded_neighbours_Å": {"C106": "O108 1.20, O107 1.36, C105 1.50", "O107": "H138 0.97, C106 1.36", "O108": "C106 1.20", "H138": "O107 0.97"}, "bader_charges_e": {"C106": 1.64, "O107": -1.15, "O108": -1.23, "H138": 0.59}, "homo_lumo_gap_eV": {"r²SCAN+rVV10": 6.05}}], "vibrations_at_its_top": {"method": "r²SCAN+rVV10, harmonic, with imaginary wavenumbers written as negative", "moving_atoms": "C2H5O2Si", "zero_point_energy_less_the_reactants_eV": 0.12, "wavenumbers_per_cm": [3603, 3166, 3110, 3004, 1474, 1450, 1402, 1371, 1209, 1190, 1013, 994, 793, 631, 570, 560, 506, 494, 474, 394, 329, 312, 273, 234, 202, 175, 162, 147, 122, -371]}, "positions_Å": {"saddle 1": "Ti49 2.70 3.10 10.32; Ti56 1.80 -1.59 10.25; Si58 3.53 0.51 10.31; Si66 0.97 1.00 10.30; Ti73 0.41 2.32 12.52; Ti74 4.13 -0.71 12.59; Ti77 4.92 3.95 12.38; Ti80 -0.56 -2.29 12.46; Si81 3.40 1.82 12.41; Si86 -1.31 0.23 12.36; Si88 2.60 -2.75 12.43; Si90 1.21 -0.36 12.28; Si94 5.83 1.51 12.54; C105 1.28 0.27 15.49; C106 2.31 0.47 14.42; O107 2.39 1.73 13.90; O108 3.34 -0.27 14.44; H109 1.00 -0.78 15.53; H110 0.40 0.88 15.35; H111 1.76 0.53 16.44; H137 -0.01 2.77 14.45; H138 0.59 3.25 14.31", "the surface after the step": "Ti73 0.43 2.27 12.39; Ti74 4.17 -0.72 12.45; Si81 3.28 1.70 12.31; Si90 1.41 -0.24 12.33; Si93 1.88 4.26 12.56; H137 1.40 3.12 13.72"}, "notes_on_the_results": {"doubts": ["O107–Si81 parted between intermediate 1 and intermediate 2, where no saddle was located, so the saddles given are those of other parts of the step.", "By intermediate 2, Si86–H136 parted too. The energies include that."]}}], "rates": {"about": "Rates are by transition-state theory, from each named method's energies on r²SCAN+rVV10's structures, with a value for each temperature. The spread is the range of the methods' logarithms. rev-vdW-DF2 and optB88-vdW are close kin, so their agreement shows little. Gases are ideal, with their translation, rigid rotation, symmetry number and spin. Calculated vibrations are r²SCAN+rVV10's harmonic ones, of the whole molecule and of the surface's light atoms that it engages. A small imaginary one counts as real, and any under 50 cm⁻¹ is raised to that. Every site is taken to cover 0.2 nm², to match the calculated one, to ignore its neighbours and to trap each molecule that strikes it while it's empty. Desorption follows from that by detailed balance. “At once” marks a constant over kT/h, about 10¹³ s⁻¹, where this theory fails and no spread is given. A reaction's rate is how fast an unreacted site is converted for good, if that were its only reaction. A layer's group that leaves as a molecule counts as lost only once it's in the gas. The rate includes the wait for a molecule, so it can't exceed the collisions, and methods that all reach that limit may still differ on the barrier. Tunnelling, other conformers and a weakly bound molecule's free gliding are left out, so the spread isn't the whole error. These are single steps on an ideal face, and not rates of growth.", "celsius": [150, 250, 350, 450], "gas_pressure_Pa": 10, "log10_collisions_with_a_site_per_second": [5.3, 5.2, 5.2, 5.1], "the_whole_molecule": {"vibrations": "calculated", "entropy_of_adsorption_J_per_mol_K_at_250_C_and_1_bar": -76, "desorption": {"log10_prefactor_per_second_at_250_C": 12.9, "arrhenius_activation_energy_eV_at_250_C": {"r²SCAN+rVV10": 0.0, "rev-vdW-DF2": 0.01, "optB88-vdW": 0.04}, "log10_rate_constant_per_second": {"r²SCAN+rVV10": [12.9, 12.9, 12.9, 12.9], "rev-vdW-DF2": [12.8, 12.9, 12.9, 12.8], "optB88-vdW": [12.5, 12.6, 12.6, 12.7], "spread": [0.4, 0.3, 0.3, 0.2]}}, "log10_share_of_sites_taken_if_it_did_not_react": {"r²SCAN+rVV10": [-7.6, -7.7, -7.7, -7.7], "rev-vdW-DF2": [-7.6, -7.6, -7.7, -7.7], "optB88-vdW": [-7.2, -7.4, -7.5, -7.5], "spread": [0.4, 0.3, 0.2, 0.2]}}, "reactions": [{"equation": "C₂H₃O₂* + H₂ → AcOH + H*", "vibrations": "calculated", "over_its_transition_state_from_the_bound_molecule": {"log10_prefactor_per_second_at_250_C": 11.5, "arrhenius_activation_energy_eV_at_250_C": {"r²SCAN+rVV10": 0.94, "rev-vdW-DF2": 0.91, "optB88-vdW": 0.97}, "log10_rate_constant_per_second": {"r²SCAN+rVV10": [0.3, 2.4, 3.9, 4.9], "rev-vdW-DF2": [0.7, 2.8, 4.2, 5.2], "optB88-vdW": [-0.1, 2.1, 3.6, 4.7], "spread": [0.8, 0.7, 0.6, 0.5]}}, "log10_reverse_rate_constant_per_second": {"r²SCAN+rVV10": [10.6, 10.9, 11.1, 11.2], "rev-vdW-DF2": [11.3, 11.5, 11.6, 11.7], "optB88-vdW": [11.6, 11.7, 11.8, 11.8], "spread": [1.0, 0.8, 0.7, 0.6]}, "desorption_of_its_by_product": {"log10_prefactor_per_second_at_250_C": 17.8, "arrhenius_activation_energy_eV_at_250_C": {"r²SCAN+rVV10": 0.88, "rev-vdW-DF2": 0.75, "optB88-vdW": 0.84}, "log10_rate_constant_per_second": {"r²SCAN+rVV10": [7.3, 9.3, 10.7, 11.6], "rev-vdW-DF2": [8.8, 10.6, 11.7, 12.5], "optB88-vdW": [7.7, 9.7, 11.0, 11.9], "spread": [1.5, 1.3, 1.0, 0.9]}}, "log10_chance_that_a_colliding_molecule_reacts_before_it_leaves": {"r²SCAN+rVV10": [-15.9, -12.1, -9.6, -8.1], "rev-vdW-DF2": [-14.7, -11.1, -8.9, -7.7], "optB88-vdW": [-16.5, -12.5, -9.9, -8.2], "spread": [1.8, 1.4, 1.0, 0.5]}, "log10_rate_per_site_per_second": {"r²SCAN+rVV10": [-10.7, -6.9, -4.4, -3.0], "rev-vdW-DF2": [-9.4, -5.9, -3.8, -2.6], "optB88-vdW": [-11.2, -7.3, -4.7, -3.1], "spread": [1.8, 1.4, 0.9, 0.5]}}]}, "notes_on_the_results": {"doubts": ["This four-layer slab takes a slight (2×1) distortion, which is calculated and not a measured one.", "The layer is crowded, in that its weakest molecule gains 0.3 eV less than a lone one in r²SCAN+rVV10. Any one molecule's loss can relieve that, so a fast loss may only thin the layer."]}, "run_times": ["r²SCAN+rVV10 relaxation, with the learned potential PET-MAD choosing the steps, 8 runs (130 to 138 atoms): 94 to 633 s each on 16 vCPUs (AMD EPYC, Intel Xeon).", "r²SCAN+rVV10 single point, with a search for lower electronic states, 22 runs (130 to 138 atoms): 675 to 2,441 s each on 16 vCPUs (AMD EPYC, Intel Xeon).", "r²SCAN+rVV10 relaxation of a molecule in the DFT code, with the learned potential PET-MAD choosing the steps, 3 runs (2 to 8 atoms): 13 to 66 s each on 8 vCPUs (AMD EPYC, Intel Xeon).", "r²SCAN+rVV10 single point of a molecule in the DFT code, with a search for lower electronic states, 3 runs (2 to 8 atoms): 18 to 77 s each on 8 vCPUs (AMD EPYC, Intel Xeon).", "search for the step's paths with the learned potential PET-MAD and D3(BJ) (138 atoms): 5,363 s on 32 vCPUs (AMD EPYC).", "r²SCAN+rVV10 search for saddles and their ends in the DFT code, with the learned potential PET-MAD choosing the steps, 2 runs (138 atoms): 8,089 to 15,231 s each on 16 vCPUs (Intel Xeon).", "anneals by molecular dynamics, and relaxations with a learned potential, and not DFT, 2 runs (130 atoms): 19 to 56 s each on one shared H100.", "rev-vdW-DF2 single point of a molecule in the DFT code, with a search for lower electronic states, 3 runs (2 to 8 atoms): 10 to 60 s each on 8 vCPUs (AMD EPYC, Intel Xeon).", "optB88-vdW single point of a molecule in the DFT code, with a search for lower electronic states, 3 runs (2 to 8 atoms): 10 to 60 s each on 8 vCPUs (AMD EPYC, Intel Xeon).", "RPBE single point of a molecule in the DFT code, with a search for lower electronic states, 3 runs (2 to 8 atoms): 6 to 33 s each on 8 vCPUs (AMD EPYC, Intel Xeon).", "rev-vdW-DF2 single point, with a search for lower electronic states (136 atoms): 863 s on 16 vCPUs (Intel Xeon).", "optB88-vdW single point, with a search for lower electronic states (136 atoms): 316 s on 16 vCPUs (AMD EPYC).", "RPBE single point, with a search for lower electronic states (136 atoms): 619 s on 16 vCPUs (Intel Xeon).", "rev-vdW-DF2 single points on 6 structures in the DFT code, with a search for lower electronic states, 2 runs (138 atoms): 3,805 to 5,674 s each on 16 vCPUs (Intel Xeon).", "optB88-vdW single points on 6 structures in the DFT code, with a search for lower electronic states, 2 runs (138 atoms): 3,689 to 3,879 s each on 16 vCPUs (Intel Xeon).", "RPBE single points on 6 structures in the DFT code, with a search for lower electronic states, 2 runs (138 atoms): 1,523 to 5,412 s each on 16 vCPUs (AMD EPYC, Intel Xeon).", "r²SCAN+rVV10 force constants by finite differences in the DFT code, 6 runs (130 to 138 atoms): 808 to 4,841 s each on 16 vCPUs (AMD EPYC, Intel Xeon).", "r²SCAN+rVV10 force constants by finite differences in the DFT code, 2 runs (2 to 8 atoms): 25 to 596 s each on 8 vCPUs (AMD EPYC, Intel Xeon)."]}